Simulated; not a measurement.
{"formula": "Sr4AlIrO8", "space_group": "P2_1/c", "property": "orbital make-up of the electronic states", "method": {"name": "r²SCAN, with Löwdin's projections of the states", "program": "our DFT code", "known_error": "In our tests on 61 crystals, our DFT code and VASP agreed within 0.05 eV on a centre and 1 point on a share nine times in ten, but another choice of orbitals often changes a share by 10 to 60% of itself, and typically moves a centre by 0.1 eV, or by 0.3 for an early metal's d and 0.7 for a metal's p."}, "notes": ["Our DFT code projects the states on free atoms' orbitals, made orthogonal by Löwdin's method, and our own script averages over energy, so counts and shares are approximate.", "A shell's centre is the mean energy of the middle 80% of its filled states, over all its element's atoms, and its marks are the means around their 10% and 90% points. Its count includes its share of the bonds, so a formally empty shell has one too.", "What a shell has below the lowest energy that is counted, as in the 2s bands of N, O and F, is left out, so its count can be short.", "Energies are from the Fermi level, and states are counted down to −12 eV. A shell may have gaps between its marks, so its centre is a mean and needn't be a level. Weight in a distant band can pull a mark far out, and the centre too.", "Densities of states are of both spins, and are converged to about 5%, except beside narrow peaks and in dips. Those at the Fermi level are averaged over about 0.1 eV, so beside a steep edge they take in its tail.", "The rest of the states lies in shells that aren't named, such as most elements' outer s, or in no orbital, as between the atoms. Most metals' empty p shells aren't projected on, so their neighbours' counts and shares take in part of that weight.", "The empty d shell of Sr is projected on for the shares, and not for the counts.", "The d shell of Sr is wide enough to take in part of the neighbours' states, so its weight at the Fermi level can be too high.", "These states are calculated without spin–orbit coupling, which would split Ir 5d.", "The remaining notes are on the crystal's structure and ground state.", "Without a U, r²SCAN can turn an insulating oxide or halide with moments into a metal.", "The magnetic orders were compared without spin–orbit coupling, which is strong on Ir, and can change which is lowest.", "r²SCAN can give a metal moments that are too large, or that the real one lacks, and can choose the wrong order."], "caution": "The crystal's structure or ground state is in some doubt; see the notes after the results.", "values": {"filled_shells": {"Al 3p": {"electrons_per_atom": 0.7, "centre_eV": -3.45, "lower_mark_eV": -4.9, "upper_mark_eV": -2.4}, "Ir 5d": {"electrons_per_atom": 6.4, "centre_eV": -4.59, "lower_mark_eV": -7.2, "upper_mark_eV": -0.4}, "O 2p": {"electrons_per_atom": 5.2, "centre_eV": -3.01, "lower_mark_eV": -5.8, "upper_mark_eV": -1.4}}, "states_at_the_fermi_level_per_eV_per_atom": 0.19, "mean_states_per_eV_per_atom_in_ranges_from_the_fermi_level": {"−1.5 to 0 eV": 0.28, "−0.3 to 0 eV": 0.2, "0 to 0.3 eV": 0.094, "0 to 1.5 eV": 0.095}, "shares_at_the_fermi_level_percent": {"Ir 5d": 50, "O 2p": 43, "Sr 4d": 4, "the rest": 2}, "states_at_the_fermi_level_per_eV_per_atom_of_its_element": {"Sr 4d": 0.027, "Al 3p": 0.005, "Ir 5d": 1.33, "O 2p": 0.14}}, "structure": {"cell": {"a": 7.153, "b": 5.722, "c": 19.666, "beta": 97.64}, "sites": [["Sr", "4e", 0.0047, 0.2454, 0.3634], ["Sr", "4e", 0.2102, 0.224, 0.5482], ["Sr", "4e", 0.3795, 0.7251, 0.7873], ["Sr", "4e", 0.4741, 0.7504, 0.5989], ["Al", "4e", 0.2351, 0.7112, 0.4424], ["Ir", "4e", 0.1467, 0.2439, 0.7104], ["O", "4e", 0.0047, 0.0018, 0.7557], ["O", "4e", 0.0484, 0.7094, 0.8755], ["O", "4e", 0.1639, 0.7041, 0.0217], ["O", "4e", 0.254, 0.0938, 0.9426], ["O", "4e", 0.2853, 0.0257, 0.1652], ["O", "4e", 0.2922, -0.0007, 0.6766], ["O", "4e", 0.3308, 0.2323, 0.2912], ["O", "4e", 0.4408, 0.6647, 0.9197]], "relaxed_in": "r²SCAN", "starting_structure": "a guess, made by putting other elements into another crystal's structure, and relaxing or resizing it with learned potentials"}, "ground_state": {"method": "r²SCAN", "program": "our DFT code", "energy_above_hull_meV_per_atom": 5, "magnetic_order": "ferromagnetic", "kind_of_order_is_decided_in_this_method": false}, "notes_on_the_results": {"notes": ["Within 1.5 eV of the Fermi level the density of states, per eV and atom and averaged over about 0.1 eV, is highest (0.87) at the lower end of that range. Within 1.5 eV of the Fermi level it is lowest (0.000) at the upper end of that range.", "The remaining notes are on the crystal's structure and ground state.", "The magnetic order is undecided, since the lowest states are too close to rank with confidence.", "The ground state's Fermi level lies about 0.8 eV below a gap of about 1.7 eV, with 8 holes between them for every 56 atoms.", "Spin–orbit coupling takes the ground state's density of states at the Fermi level from 0.19 to 0.14 per eV per atom.", "By the formula's charges, its Ir has four 5d electrons, and in an octahedron spin–orbit coupling usually leaves such an ion with no moment (J = 0). So the real crystal may well have no moments on Ir, and no order of them. In our tests K₂OsBr₆ and Ba₂YIrO₆ kept their moments even with the coupling, though both are really non-magnetic (Warzanowski et al., doi:10.1103/PhysRevB.108.125120, 2023; and Hammerath et al., arXiv:1707.06027, 2017)."]}, "run_times": {"this_property": ["Our DFT code, r²SCAN single point with density of states, 2 runs (56 atoms, 90 k-points, 480-point k-mesh for the density of states, spin-polarised): 15 min each on 16 vCPUs (AMD EPYC).", "Of these, the runs added for the analysis of the shells (methods run: r²SCAN) used 4.0 vCPU-hours.", "Of these, the runs added for the analysis of the Fermi level (methods run: r²SCAN) used 4.1 vCPU-hours.", "A calculation may also rest on runs that weren't added for it."]}}